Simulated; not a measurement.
{"formula": "Ca5P8", "space_group": "C2/m", "property": "Seebeck coefficient against doping and temperature", "of": {"carriers": "electrons"}, "method": {"name": "Boltzmann equation at a constant relaxation time, on HSE06's bands with spin–orbit coupling, as our own script fitted them to its levels and r²SCAN's", "program": "The DFT code and BoltzTraP2 26.3.1"}, "notes": ["BoltzTraP2 interpolated the bands from 414 k-points that symmetry leaves distinct, and misses further points near the edges by about 1 meV.", "Each mass is that of one parabolic band with as many electrons and the same conductivity or Seebeck coefficient.", "The values without an axis are for grains of all orientations side by side. In so low a symmetry the axes are the conductivity's principal ones, which are found anew at each doping and temperature.", "While one sign of carrier conducts, the coefficient depends on how the relaxation time changes with energy, and not on its length. The second set of values has scattering in proportion to the density of states, which in doped crystals missed measurements by more, nearly always falling short, and sometimes had the wrong sign.", "The highest power factor is sought among the dopings of 10¹⁷ to 10²¹ per cm³ that give the coefficient the carriers' own sign, and leave the Fermi level within 0.5 eV of the gap.", "Doping only moves the Fermi level in the static crystal's bands, which is crude at 10²¹ per cm³. Phonon drag and polarons are left out, and whether the crystal can be so doped or so heated isn't calculated.", "The remaining notes are on the crystal's structure and ground state.", "The gap in r²SCAN is typically 20 to 30% too narrow, by our tests."], "caution": "Some of these results are doubtful; see the notes after them.", "structure": {"cell": {"a": 6.911, "b": 11.901, "c": 7.487, "beta": 108.2}, "sites": [["Ca", "2a", 0, 0, 0], ["Ca", "4g", 0, 0.325, 0], ["Ca", "4h", 0, 0.1654, 0.5], ["P", "4i", 0.2784, 0, 0.7422], ["P", "4i", 0.4475, 0, 0.3366], ["P", "8j", 0.2315, 0.3476, 0.7401]], "relaxed_in": "r²SCAN", "starting_structure": "a calculated one from the Materials Project"}, "values": {"net_doping_per_cm3": [1e+18, 1e+19, 1e+20, 1e+21], "seebeck_coefficient_microvolt_per_K": {"300 K": [-533, -338, -164, -36], "600 K": [-629, -432, -239, -71], "900 K": [-676, -478, -281, -100]}, "seebeck_coefficient_with_scattering_by_density_of_states_microvolt_per_K": {"300 K": [-454, -261, -106, -16], "600 K": [-566, -370, -186, -39], "900 K": [-623, -425, -232, -62]}, "seebeck_coefficient_by_axis_microvolt_per_K": {"best conducting": {"300 K": [-534, -339, -165, -35], "600 K": [-630, -433, -240, -67], "900 K": [-674, -476, -279, -94]}, "second": {"300 K": [-528, -333, -159, -35], "600 K": [-625, -427, -235, -72], "900 K": [-673, -475, -279, -102]}, "third": {"300 K": [-551, -356, -182, -42], "600 K": [-648, -450, -256, -87], "900 K": [-698, -499, -303, -126]}}, "conductivity_over_relaxation_time_1e18_per_ohm_m_s": {"300 K": [0.054, 0.53, 5.1, 41], "600 K": [0.048, 0.48, 4.7, 38], "900 K": [0.043, 0.43, 4.2, 35]}, "conductivity_over_relaxation_time_by_axis_1e18_per_ohm_m_s": {"best conducting": {"300 K": [0.079, 0.79, 7.6, 63], "600 K": [0.072, 0.72, 7.1, 57], "900 K": [0.065, 0.65, 6.3, 51]}, "second": {"300 K": [0.071, 0.7, 6.6, 49], "600 K": [0.061, 0.61, 5.9, 46], "900 K": [0.054, 0.54, 5.3, 43]}, "third": {"300 K": [0.011, 0.11, 1.1, 11], "600 K": [0.011, 0.11, 1.1, 11], "900 K": [0.011, 0.11, 1.1, 10]}}, "undoped_seebeck_coefficient_microvolt_per_K": {"900 K": -438}, "undoped_seebeck_coefficient_with_scattering_by_density_of_states_microvolt_per_K": {"900 K": -526}, "undoped_seebeck_coefficient_by_axis_microvolt_per_K": {"best conducting": {"900 K": -544}, "second": {"900 K": -336}, "third": {"900 K": -377}}, "undoped_conductivity_over_relaxation_time_1e18_per_ohm_m_s": {"900 K": 0.00011}, "undoped_conductivity_over_relaxation_time_by_axis_1e18_per_ohm_m_s": {"best conducting": {"900 K": 0.00015}, "second": {"900 K": 0.00014}, "third": {"900 K": 2.9e-05}}, "undoped_carriers_of_each_sign_per_cm3": {"900 K": 1700000000000000.0}, "fermi_level_above_the_conduction_band_bottom_eV": {"300 K": [-0.09, -0.03, 0.05, 0.23], "600 K": [-0.25, -0.12, 0.0, 0.22], "900 K": [-0.42, -0.24, -0.06, 0.2]}, "conductivity_mass_in_electron_masses": {"300 K": [0.52, 0.53, 0.55, 0.69], "600 K": [0.58, 0.59, 0.6, 0.74], "900 K": [0.65, 0.65, 0.67, 0.81]}, "seebeck_mass_in_electron_masses": {"300 K": [1.4, 1.4, 1.5, 1.2], "600 K": [1.4, 1.4, 1.4, 1.2], "900 K": [1.4, 1.4, 1.4, 1.2]}, "highest_power_factor_over_relaxation_time_1e10_W_per_m_K2_s": {"300 K": 14, "600 K": 32, "900 K": 45}, "doping_at_that_power_factor_per_cm3": {"300 K": 2e+20, "600 K": 3e+20, "900 K": 4e+20}, "seebeck_coefficient_at_that_power_factor_microvolt_per_K": {"300 K": -130, "600 K": -161, "900 K": -172}, "gap_of_these_bands_eV": 1.87}, "ground_state": {"method": "r²SCAN", "program": "dft", "energy_above_hull_meV_per_atom": 0, "magnetic_order": "none"}, "notes_on_the_results": {"notes": ["The bands are r²SCAN's, corrected by a fit to HSE06's own levels at 40 k-points. Near the edges the fit misses a point that is left out of it by about 7 meV, on average.", "The bands have a gap of 1.87 eV, against a gap of 1.42 eV in r²SCAN with spin–orbit coupling.", "Within 0.3 eV of their bottom, the conduction bands have minima at a point near k = (0.67, 0, −0.5) (2 valleys) and at a point near k = (0.62, 0.01, −0.05) (2 valleys, 0.05 eV higher). Here k is in the reciprocal axes of the conventional cell. Valleys with a barrier of under 15 meV between them count as one.", "The undoped values hang on the gap, and the coefficient above all on the assumption that electrons and holes have the same relaxation time. At 900 K they hold only for a perfect crystal, since a real one's defects can outnumber so few carriers. At 900 K the coefficient can be tens of μV/K off, since the sums count no state over 18 kT from the Fermi level. At 300 and 600 K the gap is too wide for the sums to give them."], "on_the_method": {"known_error": "In our only tests with gaps over 1 eV in r²SCAN, on three oxides and TiCoSb, whose gaps reach 2.2 eV, it fell short of all 14 measured coefficients, typically by a third."}}, "run_times": {"this_property": ["r²SCAN+SOC single point with band energies, 8 runs (13 atoms, 32 k-points): from 10 s (bands at 8 k-points) to 39 s (bands at 102 k-points) on 16 vCPUs (AMD EPYC), summing to 3.4 min.", "Gaussian-process model of a hybrid's correction to the bands, 3 runs: 2 to 3 s each on 4 vCPUs (Intel Xeon), summing to 7 s.", "HSE06+SOC single point with band energies, 2 runs (13 atoms, 18 k-points, light settings): 1.8 min (bands at 14 k-points) and 2.5 min (bands at 18 k-points) on 16 vCPUs (AMD EPYC).", "BoltzTraP2, band interpolation and Boltzmann transport (13 atoms, 11 bands, 414 irreducible k-points): 6 s on 4 vCPUs (Intel Xeon).", "BoltzTraP2, band interpolation and search for valleys (13 atoms, 11 bands, 414 irreducible k-points): 3 s on 4 vCPUs (Intel Xeon).", "Together these used 2.1 vCPU-hours."]}}